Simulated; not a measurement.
{"formula": "BaCo2GeP", "space_group": "I4mm", "property": "plasma frequency and Fermi velocity", "method": {"name": "r²SCAN", "program": "The DFT code and BoltzTraP2 26.3.1", "known_error": "In our tests on 28 metals, its plasma frequencies missed the measured ones by 13% in the median and were mostly too high, most of all in the magnets Fe and FeSn, at 1.7 and 2.6 times the measured."}, "notes": ["BoltzTraP2 interpolated the bands from 525 irreducible k-points. The sums over the Fermi surface are at 300 K, without spin–orbit coupling. The plasma frequency is Drude's, unscreened. All electrons are taken to have one mean free path λ, which isn't calculated. Correlations that make electrons heavier are left out.", "The remaining notes are on the crystal's structure and ground state.", "r²SCAN puts the magnetic metals Cr, Fe and Co too low in energy beside many of their compounds, so one that has been made can seem unstable, most of all where that element is among its competing phases."], "structure": {"cell": {"a": 3.783, "c": 12.987}, "sites": [["Ba", "2a", 0, 0, 0], ["Co", "4b", 0, 0.5, 0.2346], ["Ge", "2a", 0, 0, 0.3383], ["P", "2a", 0, 0, 0.6525]], "relaxed_in": "r²SCAN", "starting_structure": "a calculated one from the Open Quantum Materials Database"}, "values": {"plasma_frequency_eV": 3.5, "rms_fermi_velocity_1e5_m_per_s": 4.66, "resistivity_times_mean_free_path_1e-16_ohm_m2": 20.0, "lowest_plasma_frequency_eV": 2.67, "highest_plasma_frequency_eV": 3.85, "resistivity_times_mean_free_path_along_best_axis_1e-16_ohm_m2": 16.3, "resistivity_times_mean_free_path_along_worst_axis_1e-16_ohm_m2": 36.5}, "ground_state": {"method": "r²SCAN", "program": "dft", "energy_above_hull_meV_per_atom": 15, "magnetic_order": "none"}, "notes_on_the_results": {"notes": ["The plasma frequency is 3.85 eV in the ab plane and 2.67 along c, with a root mean square of 3.50. On their own k-mesh, these sums have 0.40 states per eV and atom at the Fermi level.", "The resistivity times λ is 16.3 × 10⁻¹⁶ Ω m² in the ab plane and 36.5 along c, with a harmonic mean of 20.0."]}, "run_times": {"this_property": ["r²SCAN single point with band energies, 4 runs (5 atoms, 512 k-points): from 15 s (bands at 87 k-points) to 33 s (bands at 320 k-points) on 4 vCPUs (AMD EPYC), summing to 1.8 min.", "r²SCAN single point with band energies (5 atoms, 512 k-points, bands at 525 k-points): 22 s on 16 vCPUs (AMD EPYC).", "BoltzTraP2, band interpolation and Boltzmann transport, 3 runs (5 atoms, 6 bands): from 3 s (87 irreducible k-points) to 8 s (525 irreducible k-points) on 4 vCPUs (AMD EPYC), summing to 15 s.", "Together these used 14 vCPU-minutes."]}}